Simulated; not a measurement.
{"formula": "AlIr2O6", "space_group": "P321", "property": "altermagnetism and spin splitting", "method": {"name": "r²SCAN", "program": "dft", "known_error": "Its classing of a given order agreed with a second analysis for all 137 antiferromagnets in our tests, so it is as sure as the calculated order and structure."}, "notes": ["These values belong to the calculated collinear order, which may well not be the real one, and another order would have others.", "The values leave out spin–orbit coupling.", "The remaining notes are on the crystal's structure and ground state.", "Without a U, r²SCAN can turn an insulating oxide or halide with moments into a metal.", "The magnetic orders were compared without spin–orbit coupling, which is strong on Ir, and can change which is lowest.", "r²SCAN can give a metal moments that are too large, or that the real one lacks, and can choose the wrong order."], "caution": "The crystal's structure or ground state is in some doubt; see the notes after the results.", "structure": {"cell": {"a": 8.5, "c": 4.258}, "sites": [["Al", "1a", 0, 0, 0], ["Al", "2d", "1/3", "2/3", 0.4931], ["Ir", "3e", 0.3459, 0, 0], ["Ir", "3f", 0.6805, 0, 0.5], ["O", "6g", 0.1025, 0.215, 0.2307], ["O", "6g", 0.1193, 0.5738, 0.2557], ["O", "6g", 0.2158, 0.4519, 0.7286]], "relaxed_in": "r²SCAN", "starting_structure": "a calculated one from the Alexandria database"}, "values": {"is_altermagnet": false, "largest_spin_moment_within_a_sphere_μB": 0.46}, "ground_state": {"method": "r²SCAN", "program": "dft", "energy_above_hull_meV_per_atom": 56, "magnetic_order": "antiferromagnetic", "kind_of_order_is_decided_in_this_method": false}, "notes_on_the_results": {"notes": ["In the calculated order, spins are opposed in 1/3 of the Ir1–Ir2 pairs at 3.55 Å and in none of the Ir1–Ir1 pairs at 4.26 Å. An element's sites are numbered as they come in the structure. The real crystal's pattern can be another.", "It isn't an altermagnet, since a translation takes one spin's atoms to the other's, which makes the two spins' bands the same at every k-point. None of the orders that were searched is one.", "The remaining notes are on the crystal's structure and ground state.", "The magnetic order is undecided, since the lowest states are too close to rank with confidence.", "In its magnetic order, a distortion strains the crystal by up to 0.3% and shifts atoms by up to 0.02 Å, which is averaged out in the structure that is given."]}}